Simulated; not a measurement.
{"formula": "NaYbS2", "space_group": "R-3m", "property": "the band gap in LAK, TASK, mTASK or HLE17, semilocal stand-ins for a hybrid", "method": {"name": "a meta-GGA made for gaps, starting from the crystal as relaxed in r²SCAN", "program": "VASP 6.6.1", "settings": {"functional": "TASK"}, "in_general": "Each meta-GGA is self-consistent on the ground state's structure and magnetic order, without spin–orbit coupling. Against measured gaps, our mean signed errors for s–p semiconductors and for insulators over 4.5 eV were: TASK +0.1 and −0.5 eV, mTASK +0.4 and +0.5, LAK −0.2 and −2.4, HLE17 −0.3 and −1.7, and r²SCAN −0.6 and −2.5. All were low for oxides with empty d shells, and TASK averaged −0.7 in oxides and fluorides. VASP gives the levels, and our own scripts find the band edges. Any check in GPAW calls Libxc through a wrapper of our own for LAK and HLE17, and makes some of its PAW files afresh.", "caveats": ["The ground state's runs didn't search the filling of the open d or f shell, so a state of lower energy, perhaps with a gap, may have been missed."]}, "values": {"band_gap_in_TASK_in_eV": null, "excess_of_the_least_direct_gap_over_the_band_gap_in_TASK_in_eV": null}, "structure": {"cell": {"a": 3.95, "c": 19.53}, "sites": [["Na", "3a", 0, 0, 0], ["Yb", "3b", 0, 0, 0.5], ["S", "6c", 0, 0, 0.2415]], "relaxed_in": "r²SCAN", "starting_structure": "a measured one from the Crystallography Open Database"}, "notes_on_the_results": {"notes": ["Band gap in TASK, by VASP, on the structure and in the magnetic order that r²SCAN gave: not settled, since the electrons did not reach self-consistency. VASP's last run ended with a residual of 0.158 in the density, where under 0.02 is needed."]}, "run_times": {"this_calculation": ["VASP, TASK ground state and band-edge search, including its r²SCAN start, with its SCF unconverged (16 atoms, 60 k-points, spin-polarised): 2.7 h on 16 vCPUs (Intel Xeon)."]}}